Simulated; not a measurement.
{"formula": "NaPt5Ge2", "space_group": "Immm", "property": "Bader charges", "method": {"name": "r²SCAN, with Bader's analysis of the density", "program": "our DFT code", "known_error": "In our tests on over 100 crystals, our DFT code's and VASP's mean charges of an element differed by 0.01 e in the median, and by about 0.3 e at most, in perchlorates, where our DFT code's match a calculation with all the electrons."}, "notes": ["Sites are numbered by element in the order of the structure's list, and are given only where an element's atoms differ by 0.05 e or more.", "A Bader charge is not an oxidation state: in a salt it's usually smaller, and in an alloy it also counts how the atoms share the space.", "Our own script averages the atoms' charges, and gives any maximum of the density on a bond between two like atoms of a non-metal or metalloid to those atoms.", "Electrons between the atoms, as in an electride, count as an atom's unless the density has a maximum there.", "The values leave out spin–orbit coupling."], "values": {"mean_charges_e": {"Na": 0.84, "Pt": -0.45, "Ge": 0.71}, "charges_of_unlike_sites_e": {"Pt1": -0.37, "Pt2": -0.47}, "mean_basin_volumes_Å3": {"Na": 8.9, "Pt": 20.1, "Ge": 13.4}}, "structure": {"cell": {"a": 3.868, "b": 7.214, "c": 9.782}, "sites": [["Na", "2a", 0, 0, 0], ["Pt", "2d", 0.5, 0, 0.5], ["Pt", "8l", 0, 0.1971, 0.3538], ["Ge", "4j", 0.5, 0, 0.2473]], "relaxed_in": "r²SCAN", "starting_structure": "a calculated one from the Alexandria database"}, "ground_state": {"method": "r²SCAN", "program": "our DFT code", "energy_above_hull_meV_per_atom": 11, "magnetic_order": "none"}, "run_times": {"this_property": ["Our DFT code, r²SCAN single point with Bader charges (8 atoms, 640 k-points): 38 s on 4 vCPUs (Intel Xeon)."]}}